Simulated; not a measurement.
{"formula": "ZrTiAl", "space_group": "Cmcm", "property": "altermagnetism and spin splitting", "method": {"name": "r²SCAN", "program": "dft", "known_error": "Its classing of a given order agreed with a second analysis for all 137 antiferromagnets in our tests, so it is as sure as the calculated order and structure."}, "notes": ["In the calculated order, spins are opposed in half of the Ti–Ti pairs at 2.89 Å and in all at 3.82 Å. The real crystal's pattern can be another."], "caution": "The crystal's structure or ground state is in some doubt; see the notes after the results.", "values": {"is_altermagnet": false, "largest_spin_moment_within_a_sphere_μB": 0.44}, "structure": {"cell": {"a": 3.822, "b": 13.583, "c": 4.323}, "sites": [["Zr", "4c", 0, 0.0819, 0.25], ["Ti", "4c", 0, 0.7518, 0.25], ["Al", "4c", 0, 0.4018, 0.25]], "relaxed_in": "r²SCAN", "starting_structure": "a calculated one from the Alexandria database"}, "ground_state": {"method": "r²SCAN", "program": "dft", "energy_above_hull_meV_per_atom": 57, "magnetic_order": "antiferromagnetic"}, "notes_on_the_results": {"notes": ["It isn't an altermagnet, since a translation takes one spin's atoms to the other's, which makes the two spins' bands the same at every k-point. None of the orders that were searched is one.", "The remaining notes are on the crystal's structure and ground state.", "Another structure of this formula, one from Alexandria in space group P6_3/mmc, lies 22 meV per atom below the crystal.", "DFT often gives a metal weak moments that the real one lacks, so this one's may not be real.", "In its magnetic order, a distortion shifts atoms by up to 0.01 Å, which is averaged out in the structure that is given."]}}